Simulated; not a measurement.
{"formula": "Cs4Au3", "space_group": "I-43d", "property": "band gap", "method": {"name": "HSE06, without phonons or spin–orbit coupling", "program": "dft", "known_error": "In our tests HSE06 closed several narrow gaps, of up to 0.3 eV, and an optical one of 0.75 eV. A zero can also be false where the real crystal has a lower symmetry."}, "structure": {"cell": {"a": 10.806}, "sites": [["Cs", "16c", 0.0731, 0.0731, 0.0731], ["Au", "12a", 0.375, 0, 0.25]], "relaxed_in": "r²SCAN", "starting_structure": "a calculated one from the Alexandria database"}, "values": {"band_gap_eV": 0.0, "band_gap_with_spin_orbit_eV": null}, "ground_state": {"method": "r²SCAN", "program": "dft", "energy_above_hull_meV_per_atom": 14, "band_gap_eV": 0.0, "band_gap_with_spin_orbit_eV": 0.0, "magnetic_order": "none"}, "notes_on_the_results": {"notes": ["HSE06 with spin–orbit coupling wasn't run, since so plain a metal would have no gap with it either."]}, "run_times": {"this_property": ["HSE06 single point with band energies (14 atoms, 3×3×3 k-mesh, bands at 4 k-points): 78 s on 16 vCPUs (AMD EPYC)."]}}